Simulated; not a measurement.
{"formula": "BN", "space_group": "P6_3mc", "property": "point defect", "of": {"defect": "Al on B's site"}, "method": {"name": "r²SCAN supercell at one k-point, searched from several starting structures in PBEsol, corrected for its size, and set against HSE06's band edges", "program": "VASP 6.6.1, with our DFT code for the band edges and the permittivity, and pydefect 0.10.1 for the correction"}, "notes": ["Charges from +2 to −2 were calculated, in a supercell of 128 atoms whose images lie 9.8 Å apart. There, at one mean-value k-point, away from Γ, VASP relaxed 15 defect structures with PBEsol, and then, with r²SCAN, the best at each charge that the defect held. A relaxation stops, often at its first step in the second functional, once it is predicted to gain under 4 meV more in the first or 8 meV in the second, and that gain is counted. One that runs out of steps may have up to 50 meV left. The size correction (after Kumagai and Oba) uses a static permittivity of 6.7 to 7.2 by axis.", "N₂ is taken as no richer than at 1000 K and 1 bar, and all else is at 0 K.", "An electron that might trap itself beside it wasn't sought. Only the nearest neighbours are listed, so longer bonds may be left out. HSE06 often makes so wide a gap too narrow, by a few tenths of an eV or, in the widest, by over 2 eV, so levels may lie further from one edge or both than is given, and one just inside the true gap may be missed. The edges' error also passes into the formation energies of charged states, and of those with a shallow or localised carrier.", "The remaining notes are on the crystal's structure and ground state.", "The gap in r²SCAN is typically 20 to 30% too narrow, by our tests."], "structure": {"cell": {"a": 2.544, "c": 4.208}, "sites": [["B", "2b", "1/3", "2/3", 0], ["N", "2b", "1/3", "2/3", 0.3746]], "relaxed_in": "r²SCAN", "starting_structure": "a calculated one from the Materials Project"}, "values": {"host_band_gap_eV": 6.53, "stable_charges": [0], "transition_levels": [], "formation_energy_with_fermi_level_at_valence_band_top_eV": {"0": 2.87}, "formation_energy_with_fermi_level_in_mid_gap_eV": 2.87, "growth_for_these_energies": {"favours_the_defect": "most", "chemical_potentials_from_elements_at_0_K_eV": {"Al": -0.66, "B": 0.0}, "in_equilibrium_with": ["solid AlN from the Materials Project"]}}, "ground_state": {"method": "r²SCAN", "program": "our DFT code", "energy_above_hull_meV_per_atom": 78, "magnetic_order": "none"}, "notes_on_the_results": {"notes": ["Aligned by the mean electrostatic potential, HSE06's valence-band top lies 0.69 eV below r²SCAN's, and its conduction-band bottom 0.12 eV above r²SCAN's, whose gap is 5.72 eV with the supercell's settings. Unless it is said below, a deep level stays put while those edges move, so its depth changes by that edge's shift.", "The defect is neutral at every Fermi level, with no level in the gap.", "At a charge of 0, it has 4 N at 1.74 Å, where B had 4 N at 1.56 Å.", "The remaining notes are on the crystal's structure and ground state.", "The crystal lies 78 meV per atom above another structure of this formula, a measured one (COD 9008997) in space group P6_3/mmc, whose strongest bonds, judged by their lengths, form layers."], "on_the_method": {"known_error": "This sort of defect wasn't checked systematically, but donors' levels deeper than 0.1 eV were 0.4 eV from measured ones on average, and anion vacancies' 0.6 eV; formation energies were 0.5 eV off for Schottky and Frenkel pairs, nearly all in halides, and a like calculation of neutral oxygen vacancies was 0.8 eV off."}}, "run_times": {"this_property": ["Our DFT code, r²SCAN single point (4 atoms, 486 k-points): 4 s on 4 vCPUs (AMD EPYC).", "Our DFT code, HSE06 single point with band energies, 2 runs (4 atoms, 320 k-points, bands at 1 k-point): 5 to 6 s each on 16 vCPUs (AMD EPYC).", "Our DFT code, r²SCAN single point with band energies (4 atoms, 1,008 k-points, bands at 4 k-points): 5 s on 4 vCPUs (AMD EPYC).", "Our DFT code, r²SCAN DFPT Γ-point phonons, permittivity and Born charges with their ground state (4 atoms, 486 k-points, further k-points of its own for the field's response): 9 s on 4 vCPUs (AMD EPYC).", "pydefect, finite-size charge corrections, 13 runs: 2 to 3 s each on 4 vCPUs (AMD EPYC), summing to 28 s.", "Its runs, timed or not, include those on the perfect crystal, and any on an element, but not those behind its hull of competing phases."]}}